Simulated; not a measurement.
{"material": "ScAs on diamond(001)", "family": "contacts to diamond", "design": {"semiconductor": "diamond", "face": "(001)", "contact": "ScAs", "termination": null}, "name": "ScAs on diamond(001)", "semiconductor": "diamond", "semiconductor_face": "(001)", "contact": "ScAs", "contact_structure": "rock salt", "contact_space_group": "Fm-3m", "spin": "none, so any magnetic order is left out", "terminating_element": null, "segregated_element": null, "method": "Periodic cells of alternating semiconductor and contact, each with two interfaces and its own orientation of the contact, which takes the strain. The learned potential PET-MAD chose each cell's endings and arrangement. Our DFT code then relaxed all but the semiconductor's middle in r²SCAN (PAW, 480 eV). A barrier joins r²SCAN's Fermi level to the bulk's HSE06 band edges through the electrostatic potential in that middle, with spin–orbit coupling in the valence edge. It and the interface energy are means of the cell's two interfaces. The interface energy is against the bulk semiconductor and the strained contact, whose strain energy is the learned potential's, at the chemical potentials given, which are in the middle of any range that is left free, and against the pure element for any added atoms. That with no reservoir has each cell at the potentials that favour it least, of those that the two crystals allow. A relaxation has settled once its forces are under 0.12 eV/Å and the next step promises under 0.03 eV, or once they are under 0.35 eV/Å and two steps have gained under 0.03 eV.", "check_against_measurements": {"summary": "This method failed its comparison with measurements on such contacts. Against published hole barriers of 38 contacts on bare or terminated diamond, it was 0.62 eV off (root mean square), and 0.31 eV too high on average. The difference between two contacts or terminations was 0.66 eV off, which ties with the 0.67 eV of predicting none. Compounds and interface energies are unchecked. That comparison came before terminated faces were made to keep their order, and a rerun of most of those cases was no better. The calculated gap is 5.30 eV, against a measured 5.47 (as quoted by Baumann and Nemanich, Journal of Applied Physics 83, 2072, 1998). So these values are this method's, and aren't known to be a real contact's.", "properties": {}}, "notes": ["arsenic's chemical potential is against its layers as r²SCAN relaxed them, which lie much further apart than in grey arsenic", "every interface is clean and at 0 K; the search lets the outer 3 to 4 Å of each crystal mix, which for a reactive metal can take up most or all of the contact, as that may be only 11 Å thick", "the search is short and can miss the lowest arrangement, and the barriers have no image lowering or band bending", "the k-mesh is shifted to leave out the zone's centre, so states at a band's very edge aren't sampled; a negative barrier means that the Fermi level lies in the band, and its size is rough", "VASP supplied the band edges' small steps from the k-mesh to the true extrema, and the spin–orbit shift"], "caution": "Some of these results are doubtful; see the notes after them.", "electron_barrier_eV": 4.27, "hole_barrier_eV": 1.03, "hse06_band_gap_eV": 5.3, "interface_energy_J_per_m2": 4.68, "interface_energy_with_no_reservoir_J_per_m2": 6.17, "values_are": "means over the cells", "cells_without_a_result": 0, "barrier_standard_error_eV": 0.1, "barrier_standard_error_is": "from the 0.14 eV by which such a contact's cells usually scatter", "chemical_potentials_against_the_elements_eV": {"C": 0.0, "Sc": -1.61, "As": -1.61}, "cells": [{"contact_face": "(100)", "contact_strains_percent": [2.8, 2.8], "area_angstrom2": 31.7, "formula": "C95As8Sc12", "electron_barrier_eV": 4.32, "hole_barrier_eV": 0.97, "interface_energy_J_per_m2": 4.69, "k_mesh": [6, 6, 1], "largest_force_eV_per_angstrom": 0.279, "relaxation_settled": true, "thickest_mixed_layer_angstrom": 0.0, "contact_atoms": 20, "contact_atoms_over_3.6_angstrom_from_the_semiconductors": 16, "structure_from_the_learned_potential": {"lattice_angstrom": [[2.518, 5.035, 0.0], [-5.035, 2.518, 0.0], [0.01, 2.492, 32.116]], "species": ["Sc", "Sc", "As", "As", "Sc", "Sc", "C", "C", "C", "C", "C", "C", "C", "C", "C", "C", "C", "C", "C", "C", "C", "C", "C", "C", "C", "C", "C", "C", "C", "C", "C", "C", "C", "C", "C", "C", "C", "C", "C", "C", "C", "C", "C", "C", "C", "C", "C", "C", "C", "C", "C", "C", "C", "C", "C", "C", "C", "C", "C", "C", "C", "C", "C", "C", "C", "C", "C", "C", "C", "C", "C", "C", "C", "C", "C", "C", "C", "C", "C", "C", "C", "C", "C", "C", "C", "C", "C", "C", "C", "C", "C", "C", "C", "C", "C", "C", "C", "C", "C", "C", "C", "Sc", "Sc", "As", "As", "Sc", "Sc", "Sc", "As", "Sc", "As", "Sc", "As", "Sc", "As"], "cartesian_positions_angstrom": [[0.671, 5.681, -12.101], [-3.179, 4.397, -12.102], [-0.64, 3.176, -11.941], [-1.868, 6.902, -11.943], [-0.286, 3.494, -9.242], [-2.199, 6.578, -9.243], [-1.252, 5.034, -8.068], [-3.754, 4.615, -7.984], [1.249, 5.451, -7.98], [-3.748, 2.968, -7.97], [-1.27, 2.062, -7.984], [-2.476, 4.978, -7.192], [-0.026, 5.092, -7.191], [-2.508, 2.511, -7.151], [0.009, 2.408, -7.133], [-0.002, 0.093, -7.129], [-2.538, 6.296, -6.28], [0.028, 3.759, -6.293], [-0.068, 6.314, -6.212], [-2.437, 3.751, -6.218], [0.002, 1.253, -6.146], [1.256, 3.771, -5.382], [-1.288, 6.291, -5.345], [-1.218, 3.768, -5.349], [-3.748, 3.769, -5.327], [-1.275, 1.254, -5.317], [-3.764, 5.034, -4.455], [-1.26, 5.027, -4.459], [1.249, 5.024, -4.454], [-1.258, 2.516, -4.444], [-3.778, 2.513, -4.446], [0.0, 5.036, -3.561], [-2.518, 2.518, -3.561], [-2.518, 5.036, -3.561], [0.0, 0.0, -3.561], [0.0, 2.518, -3.561], [0.0, 6.294, -2.67], [-2.518, 3.777, -2.67], [-2.518, 6.294, -2.67], [0.0, 1.259, -2.67], [0.0, 3.777, -2.67], [1.259, 3.777, -1.78], [-1.259, 1.259, -1.78], [-1.259, 3.777, -1.78], [-1.259, 6.294, -1.78], [-3.777, 3.777, -1.78], [1.259, 5.036, -0.89], [-1.259, 2.518, -0.89], [-1.259, 5.036, -0.89], [-3.777, 2.518, -0.89], [1.259, 2.518, -0.89], [-2.518, 5.036, 0.0], [0.0, 0.0, 0.0], [0.0, 2.518, 0.0], [0.0, 5.036, 0.0], [-2.518, 2.518, 0.0], [-2.518, 6.294, 0.89], [0.0, 1.259, 0.89], [0.0, 3.777, 0.89], [-2.518, 1.259, 0.89], [-2.518, 3.777, 0.89], [-1.259, 3.777, 1.78], [-1.259, 6.294, 1.78], [-3.777, 3.777, 1.78], [1.259, 3.777, 1.78], [-1.259, 1.259, 1.78], [-1.259, 5.036, 2.67], [-3.777, 2.518, 2.67], [1.259, 2.518, 2.67], [1.259, 5.036, 2.67], [-1.259, 2.518, 2.67], [0.0, 2.518, 3.561], [0.0, 5.036, 3.561], [-2.518, 2.518, 3.561], [-2.518, 5.036, 3.561], [0.0, 0.0, 3.561], [-2.518, 6.296, 4.438], [0.01, 3.772, 4.456], [-2.515, 3.775, 4.445], [0.0, 1.27, 4.456], [-0.003, 6.283, 4.455], [-1.271, 6.272, 5.325], [-3.772, 3.794, 5.324], [-1.258, 3.745, 5.348], [1.27, 3.804, 5.349], [-1.261, 1.254, 5.378], [-3.766, 2.518, 6.152], [-1.268, 4.965, 6.219], [1.294, 2.586, 6.218], [-1.254, 2.491, 6.285], [1.281, 5.053, 6.289], [-2.602, 2.509, 7.128], [-4.925, 2.536, 7.131], [-2.507, 5.035, 7.151], [0.069, 2.549, 7.185], [-0.045, 4.999, 7.19], [-2.965, 3.791, 7.973], [-0.399, 6.274, 7.982], [-2.051, 6.279, 7.968], [0.419, 1.282, 7.993], [0.015, 3.773, 8.065], [-1.525, 2.819, 9.235], [1.56, 4.726, 9.244], [-1.846, 3.147, 11.934], [1.877, 4.377, 11.937], [-0.629, 5.688, 12.092], [0.658, 1.838, 12.091], [-1.862, 3.128, 14.691], [0.648, 1.87, 14.707], [1.892, 4.395, 14.694], [-0.621, 5.655, 14.707], [-0.61, 5.659, 17.412], [1.898, 4.385, 17.401], [0.641, 1.861, 17.413], [-1.871, 3.136, 17.4]]}, "structure_relaxed_in_r2scan": {"lattice_angstrom": [[2.518, 5.035, 0.0], [-5.035, 2.518, 0.0], [0.013, 2.501, 31.927]], "species": ["Sc", "Sc", "As", "As", "Sc", "Sc", "C", "C", "C", "C", "C", "C", "C", "C", "C", "C", "C", "C", "C", "C", "C", "C", "C", "C", "C", "C", "C", "C", "C", "C", "C", "C", "C", "C", "C", "C", "C", "C", "C", "C", "C", "C", "C", "C", "C", "C", "C", "C", "C", "C", "C", "C", "C", "C", "C", "C", "C", "C", "C", "C", "C", "C", "C", "C", "C", "C", "C", "C", "C", "C", "C", "C", "C", "C", "C", "C", "C", "C", "C", "C", "C", "C", "C", "C", "C", "C", "C", "C", "C", "C", "C", "C", "C", "C", "C", "C", "C", "C", "C", "C", "C", "Sc", "Sc", "As", "As", "Sc", "Sc", "Sc", "As", "Sc", "As", "Sc", "As", "Sc", "As"], "cartesian_positions_angstrom": [[0.647, 5.676, -11.955], [-3.168, 4.414, -11.954], [-0.648, 3.163, -11.857], [-1.874, 6.928, -11.856], [-0.265, 3.499, -9.174], [-2.248, 6.586, -9.172], [-1.255, 5.041, -8.024], [-3.752, 4.614, -7.964], [1.238, 5.47, -7.971], [-3.75, 2.978, -7.937], [-1.284, 2.068, -7.946], [-2.496, 4.994, -7.161], [-0.013, 5.085, -7.162], [-2.514, 2.517, -7.13], [0.002, 2.426, -7.113], [-0.005, 0.102, -7.11], [-2.536, 6.31, -6.276], [0.025, 3.77, -6.278], [-0.066, 6.317, -6.204], [-2.451, 3.756, -6.21], [0.004, 1.265, -6.142], [1.262, 3.777, -5.367], [-1.286, 6.295, -5.337], [-1.228, 3.776, -5.345], [-3.75, 3.772, -5.314], [-1.279, 1.268, -5.316], [-3.766, 5.039, -4.449], [-1.259, 5.034, -4.449], [1.248, 5.034, -4.451], [-1.256, 2.524, -4.438], [-3.78, 2.516, -4.437], [0.0, 5.036, -3.561], [-2.518, 2.518, -3.561], [-2.518, 5.036, -3.561], [0.0, 0.0, -3.561], [0.0, 2.518, -3.561], [0.0, 6.294, -2.67], [-2.518, 3.777, -2.67], [-2.518, 6.294, -2.67], [0.0, 1.259, -2.67], [0.0, 3.777, -2.67], [1.259, 3.777, -1.78], [-1.259, 1.259, -1.78], [-1.259, 3.777, -1.78], [-1.259, 6.294, -1.78], [-3.777, 3.777, -1.78], [1.259, 5.036, -0.89], [-1.259, 2.518, -0.89], [-1.259, 5.036, -0.89], [-3.777, 2.518, -0.89], [1.259, 2.518, -0.89], [-2.518, 5.036, 0.0], [0.0, 0.0, 0.0], [0.0, 2.518, 0.0], [0.0, 5.036, 0.0], [-2.518, 2.518, 0.0], [-2.518, 6.294, 0.89], [0.0, 1.259, 0.89], [0.0, 3.777, 0.89], [-2.518, 1.259, 0.89], [-2.518, 3.777, 0.89], [-1.259, 3.777, 1.78], [-1.259, 6.294, 1.78], [-3.777, 3.777, 1.78], [1.259, 3.777, 1.78], [-1.259, 1.259, 1.78], [-1.259, 5.036, 2.67], [-3.777, 2.518, 2.67], [1.259, 2.518, 2.67], [1.259, 5.036, 2.67], [-1.259, 2.518, 2.67], [0.0, 2.518, 3.561], [0.0, 5.036, 3.561], [-2.518, 2.518, 3.561], [-2.518, 5.036, 3.561], [0.0, 0.0, 3.561], [-2.523, 6.297, 4.437], [0.006, 3.775, 4.451], [-2.515, 3.774, 4.438], [-0.009, 1.269, 4.452], [-0.004, 6.285, 4.449], [-1.269, 6.274, 5.319], [-3.773, 3.802, 5.313], [-1.257, 3.745, 5.337], [1.262, 3.809, 5.345], [-1.267, 1.265, 5.367], [-3.778, 2.522, 6.144], [-1.278, 4.967, 6.201], [1.286, 2.584, 6.206], [-1.272, 2.499, 6.278], [1.266, 5.064, 6.274], [-2.616, 2.516, 7.113], [-4.943, 2.527, 7.109], [-2.512, 5.035, 7.129], [0.047, 2.541, 7.159], [-0.047, 5.022, 7.162], [-2.97, 3.805, 7.942], [-0.428, 6.275, 7.969], [-2.062, 6.273, 7.934], [0.429, 1.286, 7.963], [0.003, 3.781, 8.025], [-1.54, 2.785, 9.172], [1.553, 4.767, 9.176], [-1.872, 3.156, 11.865], [1.895, 4.382, 11.865], [-0.62, 5.677, 11.966], [0.643, 1.862, 11.968], [-1.875, 3.14, 14.621], [0.641, 1.877, 14.611], [1.897, 4.398, 14.62], [-0.618, 5.66, 14.61], [-0.618, 5.659, 17.323], [1.897, 4.398, 17.332], [0.641, 1.878, 17.324], [-1.873, 3.139, 17.332]]}}, {"contact_face": "(100)", "contact_strains_percent": [-2.5, -2.5], "area_angstrom2": 57.1, "formula": "C171As14Sc20", "electron_barrier_eV": 4.22, "hole_barrier_eV": 1.08, "interface_energy_J_per_m2": 4.67, "rough_electron_barriers_at_the_semiconductors_upper_and_lower_faces_from_the_field_in_its_middle_eV": [4.17, 4.27], "k_mesh": [4, 4, 1], "largest_force_eV_per_angstrom": 0.354, "relaxation_settled": false, "thickest_mixed_layer_angstrom": 0.0, "contact_atoms": 34, "contact_atoms_over_3.6_angstrom_from_the_semiconductors": 24, "structure_from_the_learned_potential": {"lattice_angstrom": [[7.553, 0.0, 0.0], [0.0, 7.553, 0.0], [-0.235, -2.974, 29.775]], "species": ["Sc", "Sc", "Sc", "As", "Sc", "As", "As", "As", "As", "Sc", "Sc", "Sc", "Sc", "C", "C", "C", "C", "C", "C", "C", "C", "C", "C", "C", "C", "C", "C", "C", "C", "C", "C", "C", "C", "C", "C", "C", "C", "C", "C", "C", "C", "C", "C", "C", "C", "C", "C", "C", "C", "C", "C", "C", "C", "C", "C", "C", "C", "C", "C", "C", "C", "C", "C", "C", "C", "C", "C", "C", "C", "C", "C", "C", "C", "C", "C", "C", "C", "C", "C", "C", "C", "C", "C", "C", "C", "C", "C", "C", "C", "C", "C", "C", "C", "C", "C", "C", "C", "C", "C", "C", "C", "C", "C", "C", "C", "C", "C", "C", "C", "C", "C", "C", "C", "C", "C", "C", "C", "C", "C", "C", "C", "C", "C", "C", "C", "C", "C", "C", "C", "C", "C", "C", "C", "C", "C", "C", "C", "C", "C", "C", "C", "C", "C", "C", "C", "C", "C", "C", "C", "C", "C", "C", "C", "C", "C", "C", "C", "C", "C", "C", "C", "C", "C", "C", "C", "C", "C", "C", "C", "C", "C", "C", "C", "C", "C", "C", "C", "C", "C", "C", "C", "C", "C", "C", "Sc", "Sc", "Sc", "As", "Sc", "As", "As", "As", "As", "Sc", "Sc", "Sc", "Sc", "Sc", "As", "Sc", "As", "Sc", "As", "Sc", "As"], "cartesian_positions_angstrom": [[4.452, 2.104, -12.467], [0.666, 5.872, -12.396], [4.53, 5.86, -12.434], [2.637, 0.149, -12.285], [0.742, 2.082, -12.159], [2.624, 4.045, -12.119], [6.312, 0.22, -12.099], [6.356, 3.971, -12.02], [0.989, 1.528, -9.616], [2.509, 6.873, -9.62], [2.76, 3.765, -9.342], [5.46, 1.034, -9.319], [7.226, 4.059, -9.322], [3.814, 2.509, -8.089], [1.233, 2.607, -8.055], [6.306, 2.54, -8.052], [3.761, 5.482, -7.975], [1.269, 5.472, -7.96], [6.282, 5.513, -7.95], [3.804, 7.138, -7.931], [6.306, 7.097, -7.925], [1.259, 7.082, -7.869], [2.538, 2.506, -7.238], [5.036, 2.516, -7.237], [7.537, 2.544, -7.193], [5.029, 5.141, -7.154], [2.522, 5.125, -7.12], [0.005, 7.455, -7.117], [2.532, 7.462, -7.107], [7.544, 5.137, -7.122], [5.037, 7.454, -7.102], [5.024, 3.816, -6.3], [2.513, 3.802, -6.281], [2.519, 1.23, -6.287], [7.548, 1.235, -6.28], [5.041, 1.23, -6.265], [7.557, 3.812, -6.259], [5.027, 6.286, -6.126], [2.524, 6.285, -6.118], [0.006, 6.29, -6.12], [3.77, 3.781, -5.383], [6.286, 3.796, -5.376], [3.784, 1.25, -5.377], [6.294, 1.256, -5.366], [1.262, 3.784, -5.362], [1.256, 1.252, -5.384], [6.292, 6.289, -5.287], [3.778, 6.287, -5.276], [1.262, 6.292, -5.274], [3.776, 2.513, -4.476], [6.297, 2.528, -4.473], [1.259, 2.512, -4.476], [3.779, 5.023, -4.437], [6.293, 0.002, -4.446], [3.773, 0.002, -4.44], [1.26, 5.028, -4.436], [1.26, 0.01, -4.442], [6.293, 5.033, -4.441], [0.0, 0.0, -3.561], [0.0, 2.518, -3.561], [0.0, 5.036, -3.561], [2.518, 0.0, -3.561], [2.518, 2.518, -3.561], [2.518, 5.036, -3.561], [5.036, 0.0, -3.561], [5.036, 2.518, -3.561], [5.036, 5.036, -3.561], [0.0, 1.259, -2.67], [0.0, 3.777, -2.67], [0.0, 6.294, -2.67], [2.518, 1.259, -2.67], [2.518, 3.777, -2.67], [2.518, 6.294, -2.67], [5.036, 1.259, -2.67], [5.036, 3.777, -2.67], [5.036, 6.294, -2.67], [1.259, 6.294, -1.78], [1.259, 1.259, -1.78], [1.259, 3.777, -1.78], [3.777, 6.294, -1.78], [3.777, 1.259, -1.78], [3.777, 3.777, -1.78], [6.294, 6.294, -1.78], [6.294, 1.259, -1.78], [6.294, 3.777, -1.78], [1.259, 7.553, -0.89], [1.259, 2.518, -0.89], [1.259, 5.036, -0.89], [3.777, 7.553, -0.89], [3.777, 2.518, -0.89], [3.777, 5.036, -0.89], [6.294, 7.553, -0.89], [6.294, 2.518, -0.89], [6.294, 5.036, -0.89], [2.518, 5.036, 0.0], [2.518, 0.0, 0.0], [2.518, 2.518, 0.0], [5.036, 5.036, 0.0], [5.036, 0.0, 0.0], [5.036, 2.518, 0.0], [7.553, 5.036, 0.0], [7.553, 0.0, 0.0], [7.553, 2.518, 0.0], [2.518, 6.294, 0.89], [2.518, 1.259, 0.89], [2.518, 3.777, 0.89], [5.036, 6.294, 0.89], [5.036, 1.259, 0.89], [5.036, 3.777, 0.89], [7.553, 6.294, 0.89], [7.553, 1.259, 0.89], [7.553, 3.777, 0.89], [3.777, 3.777, 1.78], [3.777, 6.294, 1.78], [3.777, 1.259, 1.78], [6.294, 3.777, 1.78], [6.294, 6.294, 1.78], [6.294, 1.259, 1.78], [1.259, 3.777, 1.78], [1.259, 6.294, 1.78], [1.259, 1.259, 1.78], [3.777, 5.036, 2.67], [3.777, 7.553, 2.67], [3.777, 2.518, 2.67], [6.294, 5.036, 2.67], [6.294, 7.553, 2.67], [6.294, 2.518, 2.67], [1.259, 5.036, 2.67], [1.259, 7.553, 2.67], [1.259, 2.518, 2.67], [5.036, 2.518, 3.561], [5.036, 5.036, 3.561], [5.036, 0.0, 3.561], [7.553, 2.518, 3.561], [7.553, 5.036, 3.561], [7.553, 0.0, 3.561], [2.518, 2.518, 3.561], [2.518, 5.036, 3.561], [2.518, 0.0, 3.561], [5.029, 3.776, 4.437], [0.008, 6.302, 4.434], [0.01, 3.773, 4.438], [5.037, 6.296, 4.436], [5.017, 1.256, 4.435], [0.005, 1.259, 4.436], [2.529, 6.296, 4.475], [2.514, 3.773, 4.477], [2.515, 1.255, 4.48], [6.302, 6.298, 5.275], [6.288, 1.253, 5.262], [6.296, 3.774, 5.274], [3.781, 3.775, 5.372], [3.793, 6.287, 5.373], [1.255, 6.306, 5.367], [1.25, 3.779, 5.387], [1.251, 1.281, 5.386], [3.778, 1.248, 5.384], [6.283, 2.505, 6.108], [6.304, 5.041, 6.104], [6.294, 0.004, 6.116], [1.228, 5.052, 6.263], [3.802, 5.037, 6.265], [3.798, 2.52, 6.282], [1.236, 0.018, 6.285], [3.805, 7.53, 6.29], [1.236, 2.526, 6.319], [5.118, 2.517, 7.089], [5.144, 5.036, 7.082], [7.435, 2.516, 7.105], [5.136, 7.524, 7.104], [7.453, 5.044, 7.104], [7.446, -0.004, 7.129], [2.498, 5.037, 7.243], [2.533, 7.546, 7.25], [2.536, 2.558, 7.279], [5.432, 1.233, 7.893], [5.451, 3.78, 7.894], [7.112, 3.775, 7.907], [5.493, 6.29, 7.928], [7.095, 6.299, 7.966], [7.104, 1.264, 7.958], [2.558, 1.288, 8.107], [2.493, 3.801, 8.111], [2.453, 6.296, 8.118], [4.091, 5.127, 9.238], [1.014, 4.849, 9.27], [1.132, 0.232, 9.305], [4.028, 1.102, 9.472], [6.248, 2.614, 9.565], [6.133, 4.745, 11.451], [2.403, 4.833, 11.754], [6.251, 1.025, 11.912], [2.232, 0.97, 11.968], [4.273, 6.8, 12.004], [4.18, 2.817, 12.024], [0.517, 2.939, 12.21], [0.427, 6.598, 12.285], [6.162, 1.007, 14.744], [4.263, 2.884, 14.689], [6.116, 4.789, 14.825], [4.264, 6.683, 14.682], [2.343, 1.0, 14.781], [0.462, 2.92, 14.792], [2.386, 4.783, 14.716], [0.464, 6.645, 14.881]]}, "structure_relaxed_in_r2scan": {"lattice_angstrom": [[7.553, 0.0, 0.0], [0.0, 7.553, 0.0], [-0.397, -2.168, 29.794]], "species": ["Sc", "Sc", "Sc", "As", "Sc", "As", "As", "As", "As", "Sc", "Sc", "Sc", "Sc", "C", "C", "C", "C", "C", "C", "C", "C", "C", "C", "C", "C", "C", "C", "C", "C", "C", "C", "C", "C", "C", "C", "C", "C", "C", "C", "C", "C", "C", "C", "C", "C", "C", "C", "C", "C", "C", "C", "C", "C", "C", "C", "C", "C", "C", "C", "C", "C", "C", "C", "C", "C", "C", "C", "C", "C", "C", "C", "C", "C", "C", "C", "C", "C", "C", "C", "C", "C", "C", "C", "C", "C", "C", "C", "C", "C", "C", "C", "C", "C", "C", "C", "C", "C", "C", "C", "C", "C", "C", "C", "C", "C", "C", "C", "C", "C", "C", "C", "C", "C", "C", "C", "C", "C", "C", "C", "C", "C", "C", "C", "C", "C", "C", "C", "C", "C", "C", "C", "C", "C", "C", "C", "C", "C", "C", "C", "C", "C", "C", "C", "C", "C", "C", "C", "C", "C", "C", "C", "C", "C", "C", "C", "C", "C", "C", "C", "C", "C", "C", "C", "C", "C", "C", "C", "C", "C", "C", "C", "C", "C", "C", "C", "C", "C", "C", "C", "C", "C", "C", "C", "C", "Sc", "Sc", "Sc", "As", "Sc", "As", "As", "As", "As", "Sc", "Sc", "Sc", "Sc", "Sc", "As", "Sc", "As", "Sc", "As", "Sc", "As"], "cartesian_positions_angstrom": [[4.494, 1.336, -12.451], [0.719, 5.123, -12.34], [4.54, 5.099, -12.422], [2.654, -0.575, -12.268], [0.738, 1.303, -12.104], [2.637, 3.245, -12.1], [6.35, -0.558, -11.976], [6.369, 3.209, -11.91], [0.895, 1.089, -9.372], [2.651, 6.694, -9.623], [2.718, 3.631, -9.328], [5.463, 1.07, -9.267], [7.17, 4.085, -9.286], [3.832, 2.507, -8.047], [1.224, 2.527, -8.075], [6.309, 2.568, -8.007], [3.759, 5.442, -7.982], [1.265, 5.468, -7.995], [6.271, 5.508, -7.947], [3.807, 7.171, -7.936], [6.302, 7.116, -7.918], [1.23, 7.168, -7.895], [2.539, 2.487, -7.214], [5.044, 2.518, -7.197], [7.549, 2.52, -7.171], [5.016, 5.141, -7.151], [2.515, 5.128, -7.129], [-0.017, 7.46, -7.082], [2.526, 7.477, -7.11], [7.548, 5.144, -7.122], [5.041, 7.458, -7.086], [5.039, 3.828, -6.294], [2.515, 3.794, -6.288], [2.518, 1.229, -6.283], [7.553, 1.237, -6.265], [5.035, 1.233, -6.261], [7.561, 3.806, -6.277], [5.024, 6.286, -6.129], [2.517, 6.295, -6.14], [0.004, 6.293, -6.121], [3.78, 3.789, -5.385], [6.297, 3.794, -5.378], [3.776, 1.252, -5.367], [6.293, 1.247, -5.365], [1.26, 3.787, -5.378], [1.258, 1.251, -5.369], [6.288, 6.288, -5.281], [3.774, 6.292, -5.284], [1.261, 6.291, -5.282], [3.776, 2.519, -4.476], [6.294, 2.519, -4.475], [1.261, 2.521, -4.474], [3.773, 5.03, -4.44], [6.294, 0.002, -4.434], [3.773, 0.004, -4.437], [1.264, 5.026, -4.439], [1.262, 0.005, -4.437], [6.293, 5.029, -4.436], [0.0, 0.0, -3.561], [0.0, 2.518, -3.561], [0.0, 5.036, -3.561], [2.518, 0.0, -3.561], [2.518, 2.518, -3.561], [2.518, 5.036, -3.561], [5.036, 0.0, -3.561], [5.036, 2.518, -3.561], [5.036, 5.036, -3.561], [0.0, 1.259, -2.67], [0.0, 3.777, -2.67], [0.0, 6.294, -2.67], [2.518, 1.259, -2.67], [2.518, 3.777, -2.67], [2.518, 6.294, -2.67], [5.036, 1.259, -2.67], [5.036, 3.777, -2.67], [5.036, 6.294, -2.67], [1.259, 6.294, -1.78], [1.259, 1.259, -1.78], [1.259, 3.777, -1.78], [3.777, 6.294, -1.78], [3.777, 1.259, -1.78], [3.777, 3.777, -1.78], [6.294, 6.294, -1.78], [6.294, 1.259, -1.78], [6.294, 3.777, -1.78], [1.259, 7.553, -0.89], [1.259, 2.518, -0.89], [1.259, 5.036, -0.89], [3.777, 7.553, -0.89], [3.777, 2.518, -0.89], [3.777, 5.036, -0.89], [6.294, 7.553, -0.89], [6.294, 2.518, -0.89], [6.294, 5.036, -0.89], [2.518, 5.036, 0.0], [2.518, 0.0, 0.0], [2.518, 2.518, 0.0], [5.036, 5.036, 0.0], [5.036, 0.0, 0.0], [5.036, 2.518, 0.0], [7.553, 5.036, 0.0], [7.553, 0.0, 0.0], [7.553, 2.518, 0.0], [2.518, 6.294, 0.89], [2.518, 1.259, 0.89], [2.518, 3.777, 0.89], [5.036, 6.294, 0.89], [5.036, 1.259, 0.89], [5.036, 3.777, 0.89], [7.553, 6.294, 0.89], [7.553, 1.259, 0.89], [7.553, 3.777, 0.89], [3.777, 3.777, 1.78], [3.777, 6.294, 1.78], [3.777, 1.259, 1.78], [6.294, 3.777, 1.78], [6.294, 6.294, 1.78], [6.294, 1.259, 1.78], [1.259, 3.777, 1.78], [1.259, 6.294, 1.78], [1.259, 1.259, 1.78], [3.777, 5.036, 2.67], [3.777, 7.553, 2.67], [3.777, 2.518, 2.67], [6.294, 5.036, 2.67], [6.294, 7.553, 2.67], [6.294, 2.518, 2.67], [1.259, 5.036, 2.67], [1.259, 7.553, 2.67], [1.259, 2.518, 2.67], [5.036, 2.518, 3.561], [5.036, 5.036, 3.561], [5.036, 0.0, 3.561], [7.553, 2.518, 3.561], [7.553, 5.036, 3.561], [7.553, 0.0, 3.561], [2.518, 2.518, 3.561], [2.518, 5.036, 3.561], [2.518, 0.0, 3.561], [5.027, 3.777, 4.438], [0.014, 6.297, 4.434], [0.005, 3.774, 4.437], [5.034, 6.296, 4.434], [5.028, 1.257, 4.441], [0.008, 1.26, 4.44], [2.52, 6.297, 4.472], [2.514, 3.776, 4.475], [2.515, 1.258, 4.48], [6.303, 6.295, 5.27], [6.297, 1.254, 5.277], [6.294, 3.77, 5.275], [3.776, 3.776, 5.375], [3.786, 6.294, 5.369], [1.255, 6.293, 5.377], [1.249, 3.77, 5.382], [1.252, 1.257, 5.39], [3.778, 1.256, 5.383], [6.298, 2.506, 6.118], [6.302, 5.038, 6.107], [6.303, -0.003, 6.118], [1.216, 5.034, 6.27], [3.81, 5.041, 6.265], [3.801, 2.524, 6.285], [1.24, -0.0, 6.295], [3.809, 7.537, 6.287], [1.238, 2.514, 6.31], [5.119, 2.514, 7.079], [5.141, 5.036, 7.074], [7.452, 2.511, 7.11], [5.14, 7.523, 7.095], [7.449, 5.04, 7.102], [7.452, -0.004, 7.122], [2.498, 5.035, 7.215], [2.538, 7.537, 7.227], [2.537, 2.541, 7.256], [5.421, 1.237, 7.887], [5.452, 3.771, 7.898], [7.101, 3.763, 7.908], [5.487, 6.29, 7.932], [7.118, 6.298, 7.967], [7.106, 1.264, 7.965], [2.546, 1.268, 8.082], [2.504, 3.803, 8.076], [2.482, 6.277, 8.091], [4.107, 5.149, 9.211], [0.99, 4.806, 9.262], [1.12, 0.251, 9.309], [4.01, 1.108, 9.474], [6.248, 2.595, 9.598], [5.987, 4.793, 11.565], [2.25, 4.879, 11.786], [6.097, 1.066, 12.017], [2.108, 1.023, 11.991], [4.124, 6.838, 12.05], [4.055, 2.857, 12.053], [0.365, 2.984, 12.287], [0.289, 6.654, 12.351], [6.008, 1.058, 14.837], [4.117, 2.941, 14.729], [5.981, 4.837, 14.873], [4.127, 6.728, 14.719], [2.213, 1.05, 14.836], [0.331, 2.964, 14.86], [2.247, 4.84, 14.766], [0.327, 6.707, 14.954]]}}], "notes_on_the_results": {"notes": ["the relaxation of cell 2 stopped before it had settled, so those values aren't a fully relaxed interface's", "the search could add or remove atoms at the chemical potentials given, as if from a reservoir, and the interface energy includes what that gained; had the two crystals been their only source, with pure elements left over, the same cells would give 6.17 J/m², or less if those elements reacted in turn"]}, "run_times": ["structure search with the learned potential PET-MAD, 2 runs (115 to 205 atoms): 699 to 1,292 s each on 16 vCPUs (AMD EPYC).", "r²SCAN relaxation in our DFT code, 2 runs (115 to 205 atoms): 85 to 418 s each on 16 vCPUs (AMD EPYC).", "r²SCAN single point in our DFT code (115 atoms): 409 s on 16 vCPUs (Intel Xeon).", "r²SCAN single point in our DFT code (205 atoms): 119 s on 16 vCPUs (AMD EPYC)."]}